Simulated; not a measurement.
{"fragment": "MoO2Cl2", "formula": "MoO2Cl2", "covered_by": "N(CH3)2*, 5 in the cell, or 3.7 a nm²", "face": "Mo₃Si(110)", "about": "Part of a network of reactions for the thermal atomic layer deposition of Mo3Si on itself. The slab was cut from the crystal at rev-vdW-DF2's lattice (a = 4.891 Å), and is 6.7 Å thick, with its lowest 44% of atoms held and Si outermost. In rev-vdW-DF2 it had the lowest surface energy of 15 endings of 5 low-index faces that aren't polar, each in its smallest cell, at chemical potentials midway between those of the film's equilibria with its two neighbouring solids. In rev-vdW-DF2's tests of this slab with Cl, CO and an adatom, a finer k-mesh than the energies' moved an energy of adsorption by up to 0.008 eV (0.5%), a wider cell (where the site was the same) by 0.005 eV (0.3%), and more held layers by 0.05 eV (3.1%), where the percentages are of those energies' mean size.", "method": "Plane-wave PAW DFT in our DFT code. rev-vdW-DF2 made the structures and vibrations, from starts that learned potentials proposed, and r²SCAN+rVV10, optB88-vdW and RPBE are single points on those structures. optB88-vdW is close kin to rev-vdW-DF2, so their agreement shows little. RPBE has no dispersion, so it binds large fragments too weakly, to the slab and to each other. A star marks what is adsorbed. Energies are electronic, with no zero-point energy unless they say so. PET-MAD ran with D3 dispersion. The slab is Mo48Si24, with its lowest 32 atoms held, in a cell of 1.35 nm² by 22.5 Å, with a dipole correction. Its k-mesh is 2×2 shifted for structures and 3×3 shifted for energies, which are extrapolated from a Gaussian smearing of 0.2 eV. Each energy had a search for lower electronic states. rev-vdW-DF2's also tested for a magnet, and the other methods have spin only where it found one. In a bond or a structure the slab's atoms are marked (s) and the layer's (l), and z is from the slab's highest atom under the layer alone. Atoms count as bonded within 1.22 times the sum of their covalent radii plus 0.1 Å, and hollows of different stacking aren't told apart. Wavenumbers are with the slab held still, so by the reduced mass the stretch of a bond to one of its atoms is too low, by up to about half where that atom is much the lighter. The layer is held still too, so the stretch of a heavy atom's bond to one of its light atoms can be several times too low. The layer's copies are spectators, and whatever the equation names is added to them. Every structure has that same count, which stay whole on the slab but are arranged anew, and its energy is taken against the layer alone, as its own search arranged it, which needn't be the lowest way. What is added can squeeze the spectators into the rest of a small cell, which can cost more than on a wide face at this coverage. Only a metal atom that is added, bare or in a complex, may bond to spectators, and not if one of its ligands is their like. Any other bond to one counts as another species, and so as another step. Whether such a layer would form, or last at a process's temperature, isn't tested here.", "the_layer_alone_in_rev-vdW-DF2": {"copies_by_their_bonds": {"N to 1 Mo and 1 Si": 3, "N to 1 Si": 2}}, "known_errors": ["Against 9 binding energies of H, O and small molecules on Ru, Rh and Ir, derived from measurements, the mean absolute error was 0.33 eV (29% of the mean size) in rev-vdW-DF2, 0.49 (43%) in r²SCAN+rVV10, 0.33 (29%) in optB88-vdW and 0.29 (25%) in RPBE. In rev-vdW-DF2, all of them were too strong. RPBE's error is mostly that of NH₃ and two alkanes, which it binds too weakly or not at all. In rev-vdW-DF2, 7 differences between them of over 0.2 eV (0.61 on average) were 25% off, and 100% had the right sign. So rev-vdW-DF2 missed our pass mark (0.2 eV and 25%, with differences under 50% off and 85% right in sign). Trends between faces are barely tested. No measured case had a halogen, a precursor or a large ligand, or was on Mo or a compound.", "In all 26 whole reactions that were checked against tabulated enthalpies (of metal halides, carbonyls and RuO₄), all four methods put the way from the gaseous precursor to the film too far uphill, by a mean 1.6 to 1.9 eV a molecule (47% to 57% of the mean size). Their spread doesn't show this error, and how it's shared among the steps is unknown.", "That check is of clean faces. Among spectators only two values were checked, water's binding among O on Ru and CO's barrier to burning among O on Rh (with 0.44 of a layer, against the measured 0.5), and the mean absolute error was 0.18 eV (20% of the mean size) in rev-vdW-DF2, 0.33 (37%) in r²SCAN+rVV10, 0.18 (21%) in optB88-vdW and 0.27 (30%) in RPBE. These are too few for a pass.", "A lower arrangement may exist. A fragment that is no step's reactant has seldom had such a start.", "Of 161 random states and tops on covered faces, a search twice as long from another seed found one lower by over 0.1 eV for 29 (18%), by 1.12 eV at most, and only a higher one for 25. It found one for 1 of the 2 that had none.", "In 14 random cases with no spin in the narrower cells, VASP's r²SCAN+rVV10 gave the saddles' heights over their two ends within 0.008 eV of this program's on average (1.0% of their mean size), and 0.04 eV at worst."], "search": "The learned potential PET-MAD relaxed 56 starts, and then 32 changes to the lowest. The starts brought the free molecule down onto the layer or into a hole in it, or took its poses from the clean face, so a lower form may lie behind a barrier. Another learned potential relaxed the lowest again. DFT relaxed 4 of the proposed structures.", "reaction": "MoO2Cl2(g) → MoO2Cl2*", "its_energy_eV": {"covered": {"rev-vdW-DF2": -2.53, "r²SCAN+rVV10": -3.06, "optB88-vdW": -2.53, "RPBE": 0.53, "range": "3.59 eV, 166% of their mean size (0.53 eV without RPBE)", "signs": "differ, but only by RPBE's"}, "clean": {"rev-vdW-DF2": -2.97, "r²SCAN+rVV10": -3.19, "optB88-vdW": -2.95, "RPBE": -0.97}}, "rise_from_the_clean_face_eV": {"rev-vdW-DF2": 0.44, "r²SCAN+rVV10": 0.13, "optB88-vdW": 0.42, "RPBE": 1.5, "range": "1.37 eV, 220% of their mean size (0.31 eV without RPBE)", "signs": "agree"}, "entrance": "PET-MAD pressed the molecule through the layer onto the slab and lifted it off in several ways, and DFT relaxed only the highest point of the lowest one or two, with the height of its centre held and springs that keep its bonds from stretching far, which can raise it. A point whose layer then moved by over 0.8 Å is passed over, so the easiest way in may be lower. It lay 5.6 Å from the slab, and at -0.31 eV against the free molecule in rev-vdW-DF2. So no clear barrier over the gas was seen, but the potential may hide one further in. The layer moved by up to 0.4 Å in that relaxation, so a point further in may lie higher.", "in_rev-vdW-DF2": {"bonded": "Mo to 3 Mo and 3 Si; O to 1 Mo and 1 Si (×2)", "bonded_on_the_clean_face": "Mo to 3 Mo and 3 Si; Cl to 1 Mo (×2); O to 1 Mo and 1 Si (×2)", "bonds_to_the_slab_Å": {"Mo1–Si(s)": [2.44, 3.06, 3.16], "Mo1–Mo(s)": [2.69, 2.93, 2.99], "O4–Si(s)": [1.7], "O4–Mo(s)": [2.17], "O5–Si(s)": [1.7], "O5–Mo(s)": [2.15]}, "own_bonds_Å": {"Mo1–Cl2": 2.41, "Mo1–Cl3": 2.41, "Mo1–O4": 2.06, "Mo1–O5": 2.06}, "bader_charge_e": -2.65, "bader_charges_e": {"Mo1": 1.21, "Cl2": -0.59, "Cl3": -0.58, "O4": -1.35, "O5": -1.35}, "work_function_eV": {"the_layer_alone": 3.42, "with_it": 4.03}, "wavenumbers_cm-1": "54 83 96 121 147 168 212 276 301 351 385 473 496 579 631", "to_the_nearest_spectators_Å": ["O4–H(l) 2.09", "O4–H(l) 2.46", "Cl3–H(l) 2.60"], "structure_Å": "Mo1 0.00 0.00 0.92; Cl2 1.86 -0.09 2.45; Cl3 -1.02 1.63 2.37; O4 -1.96 -0.62 0.91; O5 0.16 -2.06 0.93; Mo(s) -0.72 0.93 -1.76; Mo(s) 1.31 -0.49 -1.72; Mo(s) -1.15 -1.76 -0.75; Si(s) 1.36 1.70 -0.19; Si(s) -2.82 0.31 -0.22; Si(s) 1.46 -2.65 0.00; H(l) -1.98 -2.38 2.04; H(l) -3.76 -1.16 2.49; H(l) 0.12 3.83 1.56"}, "doubts": ["Some of these results are doubtful; see the notes after them."], "notes_on_the_results": {"doubts": ["On PET-MAD 12 of 112 starts of MoO2Cl2* on the clean face broke up, so it may split as it lands. Its state is only the lowest that stayed whole."]}, "run_times": ["a search for a fragment's layers with the learned potential PET-MAD (162 atoms): 3,865 s on 16 vCPUs (AMD EPYC).", "anneals by molecular dynamics, and relaxations with a learned potential, and not DFT (117 atoms): 123 s on one shared H100.", "relaxations with a learned potential, and not DFT, 2 runs (117 to 122 atoms): 2 to 3 s each on one shared H100.", "rev-vdW-DF2 relaxation of a slab in our DFT code, 9 runs (117 to 122 atoms): 153 to 358 s each on 16 vCPUs (AMD EPYC, Intel Xeon).", "rev-vdW-DF2 single point on a slab in our DFT code, with a search for lower electronic states, 6 runs (117 to 122 atoms): 31 to 382 s each on 16 vCPUs (AMD EPYC, Intel Xeon).", "a search for a fragment's poses with the learned potential PET-MAD (77 atoms): 791 s on 16 vCPUs (AMD EPYC).", "a search for a fragment's poses among spectators with the learned potential PET-MAD (122 atoms): 1,596 s on 16 vCPUs (Intel Xeon).", "r²SCAN+rVV10 single point on a slab in our DFT code, with a search for lower electronic states, 3 runs (117 to 122 atoms): 258 to 651 s each on 16 vCPUs (Intel Xeon).", "optB88-vdW single point on a slab in our DFT code, with a search for lower electronic states, 3 runs (117 to 122 atoms): 50 to 94 s each on 16 vCPUs (AMD EPYC, Intel Xeon).", "RPBE single point on a slab in our DFT code, with a search for lower electronic states, 3 runs (117 to 122 atoms): 55 to 70 s each on 16 vCPUs (AMD EPYC, Intel Xeon).", "rev-vdW-DF2 force constants of an adsorbate by finite differences in our DFT code (122 atoms): 1,045 s on 16 vCPUs (Intel Xeon).", "rev-vdW-DF2 relaxation with a molecule's height held in our DFT code, with the learned potential PET-MAD choosing the steps, 2 runs (122 atoms): 595 to 686 s each on 16 vCPUs (Intel Xeon).", "rev-vdW-DF2 single point on a slab in our DFT code, with a search for lower electronic states (122 atoms): 294 s on 32 vCPUs (AMD EPYC).", "r²SCAN+rVV10 single point on a slab in our DFT code, with a search for lower electronic states (122 atoms): 297 s on 32 vCPUs (AMD EPYC).", "optB88-vdW single point on a slab in our DFT code, with a search for lower electronic states (122 atoms): 364 s on 32 vCPUs (AMD EPYC).", "RPBE single point on a slab in our DFT code, with a search for lower electronic states (122 atoms): 158 s on 32 vCPUs (AMD EPYC)."]}